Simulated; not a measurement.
{"material": "amorphous SiO₂/largely crystalline HfO₂ with an oxide layer of 50% Mg and 50% Zr", "family": "dipole layers between amorphous silica and largely crystalline hafnia", "design": {"dopant": "Zr", "codopant": "Mg", "share": 50}, "added_cations_1e14_per_cm2": {"Mg": 3.63, "Zr": 3.63}, "method": "Learned potentials made this structure. NEP89 quenched the two films, and PET-MAD relaxed them, and then, with every mass set to 25 u, melted the middle of the stack at 5000 K, held it at 3200 K for 4.5 ps, cooled it to 1400 K in 9 ps and then to 100 K, and relaxed it. r²SCAN at 500 eV (PAW, Γ point, dipole correction) then relaxed it for up to 12 steps, towards 0.12 eV/Å. Atoms tagged 0 stayed where the potentials put them, and those tagged 2 moved as one body. The undoped stacks' and crystalline oxides' values were calculated beforehand in the DFT code, with the same PAW files. A threshold shift is the vacuum step of a blank, which is the same stack with a layer of HfO₂, less this stack's.", "check_against_measurements": "This method missed its check: for six elements, differences between mean shifts were 0.32 V off, where 0.25 was allowed and predicting no change gives 0.44. That supports a large change's direction, and not its size. The other quantities are unchecked. No measured shift was compared for Zr.", "limits": "There is no silicon channel, gate metal or fixed charge, and the layer was put at the interface by hand. The potentials have no explicit long-range electrostatics. PET-MAD's energies favour large dipoles more than r²SCAN's do, so it probably exaggerates differences between layers. The slab's free faces can set its gap. The melt's height is fixed by an assumed volume for each oxide, which the added thickness mostly repeats.", "note": "This is one small glass. Its step scatters from glass to glass by 0.6 to 1.2 V, depending on the layer, so only the mean of many is a prediction. A state's shares are as the DFT code divides it among the atoms, and another division would give other shares.", "zero_of_the_shifts": "The blank only adds HfO₂ to HfO₂, which should shift nothing, yet its vacuum step lies 0.26 ± 0.05 V from that of the stack with no layer, for an unknown cause. So the zero of these shifts is unsure by about that much, and those from the blank were mostly more negative than the measured ones. This layer's mean shift is negative from the blank and positive from the stack with no layer, so the calculation doesn't show which way it moves a threshold.", "threshold_shift_of_all_cells_V": {"mean": -0.186, "standard_error": 0.068, "cells": 127, "mean_from_the_stack_with_no_layer": 0.075}, "r2SCAN": {"vacuum_step_hafnia_less_silica_eV": -1.678, "slab_gap_eV": 4.302, "highest_filled_state_shares": {"O": 0.94, "Si": 0.02, "Hf": 0.03, "Zr": 0.01, "Mg": 0.01}, "lowest_empty_state_shares": {"O": 0.39, "Si": 0.0, "Hf": 0.6, "Zr": 0.0, "Mg": 0.0}, "threshold_shift_V": 0.762, "largest_force_left_eV_per_angstrom": 0.073, "dopants": {"Mg": {"effective_coordination_number": 4.58, "oxygen_bond_angstrom": 2.079, "share_of_its_oxygens_on_Si": 0.35, "share_of_its_oxygens_on_Hf": 0.76}, "Zr": {"effective_coordination_number": 5.09, "oxygen_bond_angstrom": 2.077, "share_of_its_oxygens_on_Si": 0.4, "share_of_its_oxygens_on_Hf": 0.55}}, "Si_O_Si_bridges": 41, "oxygens_on_one_Si": 14, "O_O_bonds": 0}, "structure_from_the_learned_potentials": {"cell_angstrom": [10.5, 10.5, 29.0], "elements": "O O O O O O O O O O Si O O Si O Si O Si Si Si O O Si O Si Si O O O O O O O O O Si Si Si Si O O O O Si Si Si Si O O O O O O Si O Si Si Si O Si Si O O O Si O O O O O O O O O Hf O O Hf O O O O Hf Hf O Hf Hf O O O O O O O Hf Hf Hf O O O Hf O O O O Hf O O O O O Hf Hf O O O O Hf O O O Hf Hf O O Hf Hf O O O Hf O Hf O O Hf Hf O Hf O Hf O O O O Zr O Zr Mg O O Zr O O O O O Mg Zr O Mg O O Mg", "tags": "11111101011001100110110011000111111010000000110010101101010001010100000021221212222211112112111112211221111222121222221121212211222221111121221111111111111111111111", "positions_angstrom": [[2.176, 5.706, 12.677], [7.256, 7.437, 14.365], [9.476, 10.011, 11.24], [1.204, 0.525, 10.459], [0.102, 5.669, 11.02], [4.278, 1.732, 13.815], [4.453, 9.65, 7.105], [8.612, 4.176, 12.542], [8.537, 1.467, 6.657], [8.373, 6.628, 11.597], [3.783, 5.566, 12.411], [7.376, 3.233, 5.344], [0.946, 4.693, 7.346], [3.249, 2.808, 13.168], [5.968, 0.168, 10.953], [6.876, 3.673, 9.267], [5.668, 2.308, 6.869], [5.275, 9.4, 11.636], [1.342, 2.182, 10.724], [7.638, 4.477, 6.385], [7.696, 4.639, 10.251], [6.965, 2.12, 9.724], [7.037, 1.801, 6.129], [3.736, 7.984, 9.164], [9.484, 2.874, 12.804], [10.327, 10.268, 9.896], [4.227, 7.091, 6.758], [0.634, 2.072, 6.937], [2.06, 8.692, 7.239], [3.697, 9.556, 11.51], [4.18, 4.026, 12.614], [4.183, 6.044, 10.928], [2.965, 9.863, 14.264], [0.077, 2.765, 11.561], [4.806, 8.226, 15.316], [10.15, 5.696, 7.369], [4.351, 6.648, 15.225], [1.544, 3.213, 7.675], [5.978, 0.838, 9.516], [6.539, 0.26, 5.752], [0.088, 8.867, 9.071], [5.784, 6.479, 8.734], [7.687, 3.846, 7.883], [4.573, 2.698, 7.994], [6.197, 8.614, 14.52], [4.878, 7.111, 9.927], [0.469, 8.68, 7.489], [9.09, 5.178, 6.244], [5.776, 8.069, 10.861], [5.279, 3.87, 8.909], [5.516, 5.915, 16.091], [10.352, 9.984, 6.713], [2.592, 2.17, 11.777], [9.506, 0.077, 12.792], [9.738, 0.863, 8.844], [0.772, 6.48, 12.25], [5.798, 6.813, 7.127], [9.015, 5.647, 10.442], [4.536, 1.378, 8.95], [9.944, 0.983, 7.243], [3.575, 8.362, 7.575], [8.987, 9.48, 13.832], [6.461, 5.6, 6.298], [2.174, 3.296, 14.271], [6.073, 9.755, 6.968], [5.749, 9.384, 13.176], [9.519, 5.755, 8.862], [6.605, 8.215, 6.816], [3.15, 3.108, 7.334], [6.627, 10.364, 8.384], [1.504, 2.949, 9.262], [10.481, 7.232, 6.972], [4.653, 1.318, 21.839], [1.189, 5.266, 18.03], [1.151, 8.04, 23.229], [1.148, 9.293, 21.646], [2.886, 6.245, 15.77], [6.4, 5.455, 22.128], [5.668, 1.935, 16.353], [1.153, 6.568, 21.841], [6.399, 4.08, 23.599], [8.147, 9.295, 21.646], [9.9, 5.457, 22.128], [4.653, 2.788, 23.23], [9.712, 7.973, 19.576], [1.108, 4.04, 19.531], [9.858, 1.347, 18.024], [9.879, 5.309, 19.962], [8.15, 6.571, 21.838], [7.594, 4.475, 15.009], [9.905, 2.775, 19.538], [1.154, 4.042, 21.649], [6.7, 7.994, 18.955], [2.952, 9.963, 19.822], [8.688, 9.602, 15.805], [0.934, 9.185, 19.526], [2.964, 0.933, 18.189], [2.902, 1.64, 23.656], [2.9, 4.081, 23.607], [5.031, 4.386, 17.897], [8.203, 3.982, 19.473], [9.896, 1.642, 23.656], [2.902, 6.892, 23.656], [6.4, 10.383, 19.948], [9.216, 8.082, 16.885], [4.519, 3.615, 19.616], [6.626, 2.747, 19.644], [6.4, 9.332, 23.604], [8.151, 1.323, 21.83], [4.651, 6.57, 21.837], [9.918, 0.58, 16.052], [9.898, 0.206, 22.129], [6.414, 1.374, 18.134], [6.399, 6.889, 23.655], [9.9, 6.891, 23.654], [4.657, 9.294, 21.644], [4.648, 4.043, 21.648], [2.9, 0.206, 22.128], [2.48, 2.646, 19.144], [0.28, 2.78, 16.964], [1.15, 1.318, 21.846], [4.839, 9.051, 19.355], [4.652, 8.039, 23.228], [4.624, 1.701, 19.034], [2.901, 9.332, 23.597], [8.151, 2.79, 23.225], [9.174, 3.828, 16.063], [2.957, 5.042, 20.038], [8.151, 4.047, 21.643], [6.405, 1.638, 23.653], [8.15, 8.04, 23.23], [9.899, 4.083, 23.6], [6.403, 0.203, 22.128], [4.342, 7.264, 18.558], [6.665, 9.858, 15.48], [6.08, 6.171, 18.162], [8.168, 9.242, 19.526], [1.058, 0.208, 18.21], [1.151, 2.791, 23.233], [4.525, 6.367, 13.609], [2.902, 5.453, 22.133], [9.896, 9.333, 23.601], [8.132, 2.707, 17.581], [4.684, 10.158, 17.682], [10.401, 6.2, 13.61], [2.065, 9.761, 12.587], [10.164, 5.492, 16.071], [8.369, 5.924, 13.516], [2.725, 6.428, 17.83], [8.093, 0.045, 17.901], [1.366, 7.798, 18.218], [4.413, 0.425, 15.292], [2.821, 1.192, 16.229], [8.658, 1.468, 12.81], [0.536, 0.486, 13.25], [8.096, 5.403, 17.939], [1.144, 8.041, 12.134], [1.364, 5.163, 14.837], [10.08, 6.572, 17.973], [10.049, 3.055, 14.353], [0.985, 1.783, 15.227], [9.81, 0.029, 19.976], [6.351, 5.279, 19.988], [5.911, 3.907, 16.004]]}, "structure_after_r2SCAN": {"cell_angstrom": [10.5, 10.5, 29.0], "elements": "O O O O O O O O O O Si O O Si O Si O Si Si Si O O Si O Si Si O O O O O O O O O Si Si Si Si O O O O Si Si Si Si O O O O O O Si O Si Si Si O Si Si O O O Si O O O O O O O O O Hf O O Hf O O O O Hf Hf O Hf Hf O O O O O O O Hf Hf Hf O O O Hf O O O O Hf O O O O O Hf Hf O O O O Hf O O O Hf Hf O O Hf Hf O O O Hf O Hf O O Hf Hf O Hf O Hf O O O O Zr O Zr Mg O O Zr O O O O O Mg Zr O Mg O O Mg", "tags": "11111101011001100110110011000111111010000000110010101101010001010100000021221212222211112112111112211221111222121222221121212211222221111121221111111111111111111111", "positions_angstrom": [[2.208, 5.36, 12.393], [7.277, 7.279, 14.302], [9.498, 9.953, 11.186], [1.235, 0.489, 10.412], [0.1, 5.376, 10.935], [4.127, 1.429, 13.582], [4.453, 9.65, 7.105], [8.611, 4.067, 12.471], [8.537, 1.467, 6.657], [8.505, 6.554, 11.649], [3.814, 5.378, 12.263], [7.376, 3.233, 5.344], [0.946, 4.693, 7.346], [3.237, 2.684, 13.091], [5.993, 0.107, 10.935], [6.876, 3.673, 9.267], [5.668, 2.308, 6.869], [5.205, 9.371, 11.581], [1.332, 2.148, 10.671], [7.638, 4.477, 6.385], [7.662, 4.657, 10.248], [6.963, 2.121, 9.736], [7.037, 1.801, 6.129], [3.736, 7.984, 9.164], [9.455, 2.751, 12.733], [10.344, 10.264, 9.863], [4.227, 7.091, 6.758], [0.634, 2.072, 6.937], [2.06, 8.692, 7.239], [3.648, 9.632, 11.392], [4.3, 3.908, 12.757], [4.23, 5.836, 10.782], [2.872, 9.406, 14.102], [0.022, 2.6, 11.501], [4.794, 7.973, 15.257], [10.15, 5.696, 7.369], [4.215, 6.454, 14.989], [1.544, 3.213, 7.675], [5.978, 0.838, 9.516], [6.539, 0.26, 5.752], [0.088, 8.867, 9.071], [5.784, 6.479, 8.734], [7.687, 3.846, 7.883], [4.573, 2.698, 7.994], [6.14, 8.384, 14.412], [4.846, 7.049, 9.906], [0.469, 8.68, 7.489], [9.09, 5.178, 6.244], [5.69, 7.989, 10.901], [5.279, 3.87, 8.909], [5.381, 5.57, 15.693], [10.352, 9.984, 6.713], [2.606, 2.301, 11.633], [9.511, -0.033, 12.739], [9.738, 0.863, 8.844], [0.854, 6.221, 12.076], [5.798, 6.813, 7.127], [9.026, 5.578, 10.432], [4.536, 1.378, 8.95], [9.944, 0.983, 7.243], [3.575, 8.362, 7.575], [8.984, 9.278, 13.67], [6.461, 5.6, 6.298], [2.174, 3.133, 14.217], [6.073, 9.755, 6.968], [5.593, 9.256, 13.156], [9.519, 5.755, 8.862], [6.605, 8.215, 6.816], [3.15, 3.108, 7.334], [6.627, 10.364, 8.384], [1.504, 2.949, 9.262], [10.481, 7.232, 6.972], [4.46, 0.9, 21.381], [0.955, 4.901, 17.467], [0.958, 7.622, 22.771], [0.955, 8.875, 21.188], [2.769, 6.025, 15.53], [6.206, 5.037, 21.67], [5.518, 1.598, 16.005], [0.96, 6.15, 21.383], [6.206, 3.662, 23.141], [7.954, 8.877, 21.188], [9.707, 5.039, 21.671], [4.459, 2.37, 22.772], [9.604, 7.539, 19.387], [0.855, 3.582, 18.949], [9.676, 0.991, 17.813], [9.718, 4.916, 19.473], [7.957, 6.153, 21.38], [7.432, 4.07, 14.785], [9.654, 2.367, 19.331], [0.96, 3.624, 21.191], [6.516, 7.584, 18.526], [2.769, 9.558, 19.415], [8.589, 9.39, 15.614], [0.767, 8.794, 19.118], [2.765, 0.537, 17.834], [2.709, 1.222, 23.198], [2.707, 3.663, 23.149], [4.818, 4.006, 17.463], [7.957, 3.582, 19.097], [9.702, 1.224, 23.198], [2.709, 6.474, 23.198], [6.241, 9.961, 19.488], [8.971, 7.981, 16.972], [4.284, 3.226, 19.176], [6.389, 2.359, 19.3], [6.207, 8.914, 23.146], [7.958, 0.905, 21.372], [4.457, 6.152, 21.379], [9.716, 0.468, 15.778], [9.705, -0.212, 21.671], [6.245, 1.015, 17.776], [6.206, 6.471, 23.198], [9.707, 6.473, 23.197], [4.463, 8.876, 21.186], [4.454, 3.625, 21.19], [2.707, -0.212, 21.671], [2.304, 2.211, 18.881], [0.168, 2.566, 16.958], [0.956, 0.9, 21.388], [4.677, 8.662, 18.938], [4.459, 7.621, 22.77], [4.436, 1.327, 18.602], [2.708, 8.914, 23.14], [7.957, 2.372, 22.767], [8.927, 3.583, 15.901], [2.711, 4.693, 19.498], [7.957, 3.629, 21.185], [6.212, 1.22, 23.195], [7.956, 7.622, 22.772], [9.706, 3.665, 23.142], [6.21, -0.215, 21.67], [4.19, 6.872, 18.176], [6.612, 9.642, 15.345], [5.9, 5.781, 17.737], [8.043, 8.766, 19.013], [0.864, -0.194, 17.79], [0.957, 2.373, 22.775], [4.389, 6.413, 13.361], [2.708, 5.035, 21.675], [9.702, 8.915, 23.143], [7.96, 2.338, 17.309], [4.45, 9.785, 17.277], [10.556, 6.037, 13.482], [1.995, 9.52, 12.432], [9.703, 5.397, 15.664], [8.504, 5.762, 13.542], [2.569, 5.973, 17.623], [7.938, -0.234, 17.57], [1.195, 7.377, 17.87], [4.294, 0.075, 15.03], [2.662, 0.896, 15.908], [8.638, 1.339, 12.808], [0.554, 0.335, 13.192], [7.918, 4.989, 17.544], [1.239, 7.768, 11.858], [1.233, 4.906, 14.764], [9.905, 6.236, 17.715], [10.059, 2.949, 14.263], [0.909, 1.589, 15.043], [9.63, -0.382, 19.542], [6.162, 4.88, 19.552], [5.626, 3.537, 15.518]]}, "run_times": ["melt and quench of 2 cells with the learned potential PET-MAD, 64 runs (164 atoms): 2,145 to 4,724 s each on 4 vCPUs (AMD EPYC, Intel Xeon).", "r²SCAN relaxation, 127 runs (164 atoms): 98 to 1,416 s each on 16 vCPUs (AMD EPYC, Intel Xeon).", "HSE06 single point, 4 runs (164 atoms): 370 to 740 s each on 16 vCPUs (AMD EPYC, Intel Xeon)."]}